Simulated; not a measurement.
{"formula": "BaSr2Bi2", "space_group": "P-3m1", "property": "electronic permittivity and Born charges", "method": {"name": "HSE06 perturbation theory, with the ions held, on the structure from r²SCAN+rVV10", "program": "dft", "known_error": "In our tests of HSE06 on 19 crystals without moments, the electronic permittivity was typically 2% from the measured one, and at worst 35% too low."}, "notes": ["The indices and the reflectance, at normal incidence, hold well below the gap and above the vibrations, and the polarisability is by Clausius and Mossotti's relation. A single permittivity is a mean over directions, and the single index and the reflectance follow from the mean electronic permittivity. The principal indices are listed lowest first, and the birefringence is their spread.", "Tensors have x along a and y in the plane of a and b, and a Born tensor is that of the atom at its site's listed position, with a row for each direction of the field.", "The structure's stability wasn't tested in HSE06.", "The values leave out spin–orbit coupling.", "The remaining notes are on the crystal's structure and ground state.", "Without spin–orbit coupling, the gap in r²SCAN+rVV10 of a compound of Pb, Bi or Po can be far wider than the real one, as it is in PbTe and Bi₂Te₃.", "With spin–orbit coupling a gap in r²SCAN+rVV10 is usually too narrow, so it needn't be nearer the real one than the gap without."], "caution": "Some of these results are doubtful; see the notes after them.", "structure": {"cell": {"a": 5.523, "c": 8.289}, "sites": [["Ba", "1a", 0, 0, 0], ["Sr", "2d", "1/3", "2/3", 0.3486], ["Bi", "2d", "1/3", "2/3", 0.768]], "relaxed_in": "r²SCAN+rVV10", "starting_structure": "a calculated one from the Alexandria database"}, "values": {"electronic_permittivity": 7.87, "refractive_index": 2.81, "principal_refractive_indices": [2.766, 2.766, 2.884], "birefringence": 0.118, "reflectance_below_the_gap": 0.225, "electronic_polarisability_Å3_per_formula_unit": 36.4, "electronic_permittivity_tensor": [[7.65, 0, 0], [0, 7.65, 0], [0, 0, 8.32]], "born_charges_e": [{"site": "Ba", "mean": 2.39, "tensor": [[2.69, 0, 0], [0, 2.69, 0], [0, 0, 1.8]]}, {"site": "Sr", "mean": 1.8, "tensor": [[1.67, 0, 0], [0, 1.67, 0], [0, 0, 2.08]]}, {"site": "Bi", "mean": -3.0, "tensor": [[-3.01, 0, 0], [0, -3.01, 0], [0, 0, -2.97]]}]}, "ground_state": {"method": "r²SCAN+rVV10", "program": "dft", "energy_above_hull_meV_per_atom": 6, "magnetic_order": "none"}, "notes_on_the_results": {"notes": ["Where the gap without exact exchange is narrow or closed, as it is here, HSE06's electronic permittivity can be far off."]}, "run_times": {"this_property": ["HSE06 single point (5 atoms, 48 k-points): 10 s on 16 vCPUs (AMD EPYC).", "HSE06 DFPT permittivity and Born charges with their ground state (5 atoms, 48 k-points, 384-point k-mesh for the field's response in a reduced basis, 1,152-point k-mesh for the sum of the electric susceptibility, 18-point k-mesh for the exact exchange in that response): 6.7 min on 32 vCPUs (AMD EPYC).", "Together these used 3.6 vCPU-hours."]}}